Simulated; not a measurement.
{"formula": "Hf3Ag5", "space_group": "P4/mmm", "property": "optical response and colour of a metal", "method": {"name": "r²SCAN", "program": "dft", "known_error": "In our tests on 21 metals, its reflectance near 633 nm missed the measured one by 4 percentage points in the median, but by 19 to 28 in copper, TiN and AuAl₂, and in an earlier test by 38 in VN."}, "notes": ["The spectrum is that of independent particles, without local fields or spin–orbit coupling. The free electrons' damping isn't calculated, but taken as 0.1 eV. The transitions between bands are smeared by 0.1 eV, and their lifetimes, which would smooth peaks and dips, are left out.", "A reflectance is a flat surface's at normal incidence, and the colour is that of its mirror reflection in daylight. They and ε are means over polarisations. The film is free-standing and has that mean ε, and the sunlight is AM1.5G. The sphere is far smaller than the wavelength, and a value for a range is a mean over photon energy. The dip is the lowest clear local minimum from 390 to 750 nm, and its place is only rough.", "r²SCAN puts the filled d bands of Ag too high, so any transitions from them begin too low, in a true metal by some tenths of an eV.", "The lowest plasmon is taken as the first energy at which ε₁ rises through zero with an ε₂ under 2, or under 5 if that zero is sharp. The strongest peak of energy loss can lie far higher. Over 8 eV ε₁ often grazes zero, so the plasmon can be many eV wide, and another zero could have counted. Its energy hasn't been tested against measurement."], "values": {"unscreened_plasma_energy_of_free_electrons_eV": 3.62, "least_unscreened_plasma_energy_over_polarisations_eV": 3.53, "polarisation_of_plasmon_and_onset": "none, as they are those of the mean ε", "lowest_plasmon_eV": 11.87, "interband_onset_eV": null, "reflectance_percent": {"450 nm": 61, "550 nm": 70, "633 nm": 63, "650 nm": 63}, "permittivity_at_633_nm": {"ε1": -6.6, "ε2": 26}, "dip_in_reflectance": {"wavelength_nm": 650, "reflectance_percent": 63}, "interband_ε2": {"0.5 eV": 68, "0.75 eV": 59, "1 eV": 53, "1.25 eV": 36, "1.5 eV": 32, "2 eV": 26, "3 eV": 8.5, "5 eV": 5.1}, "plasmonic_quality_−ε1/ε2_at_633_nm": 0.26, "colour_CIELAB": {"L*": 86, "a*": -5, "b*": 5, "C*": 7}, "sunlight_absorbed_by_an_opaque_piece_percent": 34, "daylight_through_a_10_nm_film_percent": 19, "width_of_hyperbolic_range_eV": 0.0, "absorption_of_a_small_sphere_in_water_um2_per_um3": {"400 to 700 nm": 17, "700 to 1350 nm": 4.1}, "mean_interband_ε2_from_800_to_2500_nm": 48}, "structure": {"cell": {"a": 3.296, "c": 14.02}, "sites": [["Hf", "1a", 0, 0, 0], ["Hf", "2h", 0.5, 0.5, 0.1437], ["Ag", "1b", 0, 0, 0.5], ["Ag", "2g", 0, 0, 0.2709], ["Ag", "2h", 0.5, 0.5, 0.3861]], "relaxed_in": "r²SCAN", "starting_structure": "a calculated one from the Alexandria database"}, "ground_state": {"method": "r²SCAN", "program": "dft", "energy_above_hull_meV_per_atom": 79, "magnetic_order": "none"}, "notes_on_the_results": {"notes": ["The free electrons' plasma energy is 3.62 eV (3.7 across c and 3.5 along c). The mean ε₁ first rises through zero at 8.19 eV, but with an ε₂ of 2.7 that is too damped to count as a plasmon. With such a loss a zero counts only if its width is under a fifth of its energy, and this one's width is 5.25 eV. The lowest zero that is sharp, or has little loss, is the plasmon at 11.87 eV.", "The mean ε₂ of the transitions between bands is already over 1 at 0.3 eV, the lowest energy that is looked at, so no onset is given. A clear window, in which it stays under 1 just above the plasmon, is looked for only where the plasmon lies under 5 eV.", "At 633 nm, depending on the polarisation, it reflects 62% across c and 65% along c, a contrast of 3 points.", "The absorption of a small sphere of it in water has no strong, clear peak between 0.5 and 5 eV, but rises to 88 μm² per μm³ by 5 eV. The sphere's plasmon needs ε₁ near −3.5 and a small ε₂.", "From 4.84 eV to 4.98 eV, ε₁ is negative for one polarisation and positive for another, and that is the widest of several such stretches. But to count as hyperbolic it has to be larger in size than ε₂ in both, and no such range is 0.05 eV wide. Within that stretch it comes nearest at 4.88 eV, where ε is −2.3 + 5.0i across c and 0.07 + 5.9i along c."]}, "run_times": {"this_property": ["r²SCAN single point with independent-particle optics (8 atoms, 507 k-points, 148 bands, k·p interpolation between the k-points): 83 s on 4 vCPUs (Intel Xeon)."]}}